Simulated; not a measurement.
{"formula": "Ag2FeGaO4", "space_group": "P-3m1", "property": "refractive index and optical absorption", "method": {"name": "r²SCAN+U by independent particles, moved to HSE06's gap, without excitons, local fields, phonons or spin–orbit coupling", "program": "dft", "known_error": "We have no test on magnets, and in our tests on 54 other crystals with direct gaps over 1.2 eV, it missed the refractive index measured below the gap by 3% on average."}, "notes": ["In a magnet one shift for all transitions is crude, and those within an ion's own shell, which colour many such crystals, are missing. Its magnetic order, with its orbitals, has less symmetry than the given structure, and so adds to any difference between polarisations. Domains, or warmth, would average that part out.", "The onsets share the error of HSE06's gap. In our tests on 44 magnetic insulators of 3d metals, HSE06 missed the measured gap, mostly an edge of absorption, by 0.7 eV on average, and was usually too wide.", "The remaining notes are on the crystal's structure and ground state.", "In our tests on oxides, the gap in r²SCAN with a U missed measured ones by 0.5 eV on average, and was about as often too wide as too narrow.", "r²SCAN+U can choose the wrong magnetic order, or give one to a crystal that really has none."], "caution": "Some of these results are doubtful; see the notes after them.", "structure": {"cell": {"a": 3.012, "c": 12.442}, "sites": [["Ag", "2d", "1/3", "2/3", 0.2512], ["Fe", "1a", 0, 0, 0], ["Ga", "1b", 0, 0, 0.5], ["O", "2d", "1/3", "2/3", 0.0834], ["O", "2d", "1/3", "2/3", 0.4201]], "relaxed_in": "r²SCAN+U (U = 2.5 eV on Fe)", "starting_structure": "a calculated one from the Open Quantum Materials Database"}, "values": {"refractive_index_at_long_wavelengths": 2.36, "electronic_permittivity": 5.59, "refractive_index_at_589_nm": 2.51, "refractive_index_at_589_nm_by_polarisation": {"across c": 2.56, "along c": 2.42}, "birefringence_at_long_wavelengths": 0.102, "birefringence_at_589_nm": 0.142, "abbe_number": null, "onset_of_direct_absorption_at_1_per_μm_eV": 2.83, "onset_above_band_gap_eV": 0.62, "onset_of_direct_absorption_at_10_per_μm_eV": 3.34, "direct_absorption_at_589_nm_per_μm": 0, "efficiency_of_an_ideal_solar_cell_0.5_μm_thick_by_direct_absorption_percent": 5.3}, "ground_state": {"method": "r²SCAN+U", "program": "dft", "energy_above_hull_meV_per_atom": 2, "magnetic_order": "antiferromagnetic"}, "notes_on_the_results": {"notes": ["Every transition is moved up by 0.90 eV, which makes the least direct gap 2.29 eV, as in HSE06. The band gap in HSE06 is 2.22 eV, and without phonons nothing is absorbed between the two.", "The transition across r²SCAN+U's least direct gap is forbidden or nearly so: its Kane energy 2|p|²/m is under 0.01 eV. The first transition at that point whose mean Kane energy is 1 eV or more lies 1.84 eV higher.", "Direct absorption that is under 1 per μm, but can still matter in a thick piece, begins at the least direct gap of 2.29 eV.", "Some polarisation reaches 1 per μm at 2.78 eV, and at 2.88 eV all of them do, a spread of 0.11 eV. By axis, it is first reached at 2.84 eV across c and 2.83 eV along c.", "Up to 9 eV, the mean ε₂, smoothed, has a peak of 9.7 at 5.2 eV.", "The mean index rises by 0.1485 from 656 to 486 nm, for an Abbe number of 10.2, which doesn't count, since the crystal absorbs at or near those wavelengths.", "Sunlight (AM1.5G) offers 10.3 mA/cm² above the band gap of 2.22 eV, of which a film 500 nm thick on a mirror, with no reflection at its front, absorbs 3.1 by direct transitions. With only the radiative loss of a perfect absorber with that gap, a film's efficiency would be 5.3%.", "The order of its spins splits polarisations that the given structure makes alike, so the spread of the onsets is unsure, and the birefringence may owe something to that order."]}, "run_times": {"this_property": ["HSE06 single point with band energies, 2 runs (32 atoms, 21 k-points, spin-polarised): 63 s (bands at 1 k-point) and 99 s (bands at 8 k-points) on 32 vCPUs (AMD EPYC).", "r²SCAN+U single point with independent-particle optics, 2 runs (32 atoms, 144 k-points, spin-polarised): 76 s (1 k-point for the optics, 60 empty bands) and 92 min (108 empty bands) on 16 vCPUs (AMD EPYC).", "Together these used 26 vCPU-hours."]}}